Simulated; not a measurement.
{"formula": "K2UOs3O12", "space_group": "C2", "property": "altermagnetism and spin splitting", "method": {"name": "r²SCAN", "program": "dft", "known_error": "Its classing of a given order agreed with a second analysis for all 137 antiferromagnets in our tests, so it is as sure as the calculated order and structure."}, "notes": ["These values belong to the calculated collinear order, which may well not be the real one, and another order would have others.", "The values leave out spin–orbit coupling.", "The remaining notes are on the crystal's structure and ground state.", "Without a U, r²SCAN can turn an insulating oxide or halide with moments into a metal.", "The magnetic orders were compared without spin–orbit coupling, which is strong on Os, and can change which is lowest.", "r²SCAN can give a metal moments that are too large, or that the real one lacks, and can choose the wrong order."], "values": {"is_altermagnet": false, "largest_spin_moment_within_a_sphere_μB": 0.65}, "structure": {"cell": {"a": 12.41, "b": 7.213, "c": 7.464, "beta": 123.92}, "sites": [["K", "4c", 0.1233, 0, 0.8576], ["U", "2a", 0, 0.4286, 0], ["Os", "2b", 0, 0.4225, 0.5], ["Os", "4c", 0.2497, 0.1736, 0.4998], ["O", "4c", 0.0766, 0.4159, 0.8106], ["O", "4c", 0.114, 0.2223, 0.5407], ["O", "4c", 0.1177, 0.6026, 0.5333], ["O", "4c", 0.1292, 0.2176, 0.1897], ["O", "4c", 0.1347, 0.6298, 0.1886], ["O", "4c", 0.195, 0.9216, 0.4616]], "relaxed_in": "r²SCAN", "starting_structure": "a calculated one from the Alexandria database"}, "ground_state": {"method": "r²SCAN", "program": "dft", "energy_above_hull_meV_per_atom": 23, "magnetic_order": "antiferromagnetic"}, "notes_on_the_results": {"notes": ["In the calculated order, spins are opposed in half of the Os1–Os2 pairs at 3.59 Å and in all of the Os2–Os2 pairs at 3.61 Å. An element's sites are numbered as they come in the structure. The real crystal's pattern can be another.", "It isn't an altermagnet, since a translation takes one spin's atoms to the other's, which makes the two spins' bands the same at every k-point. None of the orders that were searched is one.", "The remaining notes are on the crystal's structure and ground state.", "The crystal's relaxation began in space group R-3m with 18 atoms in the primitive cell, and didn't keep that symmetry."]}}